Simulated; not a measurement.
{"reaction": "[Fe(C₂H₃O₂)(H₂O)₅]²⁺ + C₂H₃O₂⁻ ⇌ [Fe(C₂H₃O₂)₂(H₂O)₄]⁺ + H₂O", "what": "Binding of C₂H₃O₂⁻, to give Fe(III) with 2 × acetate, at a net charge of +1", "ligand": {"name": "acetate", "as_a_neutral_molecule": "C₂H₄O₂", "SMILES_without_its_movable_protons,_and_with_its_donors_numbered": "[O-:1]C(C)=[O:2]"}, "about": "An equilibrium in water at 25 °C and infinite dilution, of the sort that decides what wet etches, cleans and polishes dissolve and keep in solution. A complex here has one central atom, and is given in its lowest form found, with whatever number of bound waters that has. Ions and ligands are crossed to fill series, so many of these species would really precipitate, polymerise or react further, or form too slowly to be seen, and none of that is considered.", "series": ["Binding of C₂H₃O₂⁻, to give M(III) with 2 × acetate, at a net charge of +1", "Binding of L, with a charge of −1, to give Fe(III) with 2 × L, at a net charge of +1", "Binding of C₂H₃O₂⁻, to give Fe(III) with n × acetate, at a net charge of +3 − n"], "method": {"solvent": "There are two models of the water, both inside a continuum. The fuller one gives each solute 12 explicit outer waters, beyond any that are bound to its centre. The other has no outer waters. The continuum has no hydrogen bonds, and hydrates small or highly charged ions too weakly, so without outer waters a reaction that neutralises charge is often too favourable by many powers of ten.", "structures": "The learned potential OrbMol-v2, with a cheap continuum and corrections from DFT, searched the number of bound waters, the donors, the protons' places, the shape and the conformation. The lowest forms were then relaxed in B3LYP-D4 by PySCF, in C-PCM water with SMD's radii, with def2-SVP on H to F, def2-TZVP on heavier atoms (less the main groups' f functions), and diffuse functions on N, chalcogens and halogens. They were ranked by their free energy in ωB97M-V, the main method, less 8 kJ/mol for each bound water, which is our estimate of its gain from outer waters. The lowest was given outer waters, as were any close second and any likely form with one or two more bound waters, which may last only among outer ones. The lowest of those was then taken, by that method and the potential's vibrations, or by DFT's own where those were in doubt. It's used in every method. The model with no outer waters uses the form from which that cluster was begun, which needn't be its own lowest. Except under its clusters, a species is described below as it is with no outer waters.", "outer_waters": "The learned potential searched about 250 arrangements of the outer waters on that form, and B3LYP-D4 relaxed the whole of the likeliest cluster in which the solute keeps its protons and ligands. Its vibrations are from one-sided differences of DFT's forces, less the potential's estimate of their anharmonic error. A solute X has the chemical potential of X(H₂O)₁₂, less that of (H₂O)₁₂ at a twelfth of the liquid's concentration. One minimum so stands for the liquid's many arrangements. Bound waters may come off as it relaxes, which leaves more than 12 outer ones, and those further ones are subtracted at water's own chemical potential. The solute's conformation isn't searched again among the waters, so it may keep an inner hydrogen bond that they would really open. A free ligand, or an ion with only water's ligands, usually has the mean of two or three independent searches. Any CCSD(T) value with outer waters is ωB97M-V's, plus what CCSD(T) changes in the reaction without them, in which each proton is for this counted as H₃O⁺ less H₂O. There is none if a species has another form among the waters.", "free_energies": "All methods share the terms for nuclear motion: a rigid rotor with B3LYP-D4's unscaled harmonic vibrations, from differences of its forces, with Grimme's free-rotor entropy for modes under about 100 cm⁻¹. Small imaginary wavenumbers, which waters' nearly free turns often give, count as real. The terms include the spin's multiplicity and the symmetry number, which for a complex and its clusters is that of its donors on the nearest ideal polyhedron, halved if it's chiral and its ligand isn't. A linear complex has the whole molecule's, if that is larger. Other forms, conformers and orbital degeneracy aren't counted. Solutes are at 1 mol/L, and water is the pure liquid.", "stand_ins": "So it searched again, with a closed-shell element standing in for the centre, for the forms of [Fe(C₂H₃O₂)(H₂O)₅]²⁺, and for the forms of [Fe(C₂H₃O₂)₂(H₂O)₄]⁺. DFT relaxed both results with the real element, and the second was taken if it was clearly lower or a new form.", "energies": "Final energies are single points by PySCF, in the def2-TZVPD basis with density fitting, in SMD's continuum of water at 25 °C, with SMD18's radii for Br and I and at least 2 Å for each metal. Elements past Kr have def2's scalar-relativistic core potentials, and there is no other relativity, no spin–orbit coupling and no counterpoise correction. The second continuum is C-PCM, with 1.2 times the van der Waals radii (1.32 Å for H, and at least 2.4 Å for metals) and no surface tensions. The values in a vacuum are on the same structures. There most ions with two or more negative charges don't bind their last electrons, which only the basis holds in. Open shells are unrestricted. Several fillings of the centre's open shell were tried where its levels lie close.", "water": "With outer waters, a water molecule's chemical potential is the step from (H₂O)₁₂ to (H₂O)₁₃, by the means of about 16 searches of each. Without them, it's that of one molecule in the continuum, at 55.34 mol/L.", "properties": "Charges, spins and Wiberg's bond orders are of ωB97M-V's orbitals in SMD, in intrinsic atomic orbitals that are built on the free atoms' Hartree–Fock orbitals. The frontier levels are that calculation's too, where the lowest empty one is often a diffuse state, and the dipole is about the centre of mass.", "tests": "Of 464 species that were searched again with twice the starts, 13 came out over 14 kJ/mol lower with outer waters, which is 2.5 powers of ten in a constant, and 13 as much higher. The largest fall was 25 kJ/mol. Of 925 searches of outer waters on ions that had several, 1 ended over 25 kJ/mol above their middle one, or the lower of two. Such a stray is left out, but wouldn't be noticed in a complex with a ligand, which nearly always has only one. In 189 reactions with no outer waters, ωB97M-V/def2-QZVPPD was 2.9 kJ/mol from the main method on average (4.2% of their free energies' mean size). In 189 reactions with no outer waters, ωB97M-V by Psi4 was 0.9 kJ/mol from the main method on average (1.3% of their free energies' mean size).", "runs": "The runs below include those on rival forms, whose warnings needn't apply to the forms that are used."}, "results": [{"model": "with 12 outer waters", "equation": "[Fe(C₂H₃O₂)(H₂O)₅]²⁺ + C₂H₃O₂⁻ ⇌ [Fe(C₂H₃O₂)₂(H₂O)₄]⁺ + H₂O", "known_error": "Against 553 binding constants that were measured, or follow from measured constants, ωB97M-V's values with 12 outer waters were 2.5 powers of ten off on average (50% of their mean size), with a mean error of +1.8. The other methods' average misses were: PBE0-D3(BJ) 3.3, r²SCAN-D4 2.9, CCSD(T) 2.5 (on 131). Between like-charged cases that differ only in the ion or the ligand, the 2741 changes were off by 67% of their measured mean size, and 92% of the 1754 of a power of ten or more had the right sign. Within one oxidation state, the 2708 changes were off by 67% of their measured mean size, and 92% of the 1736 of a power of ten or more had the right sign. The check of ωB97M-V, whose marks were 2 powers of ten, 50% and 85%, was missed. For the 270 with a ligand that we class, like this one, as binding by one donor, the mean error was +0.3, with a standard deviation of 1.9. For the 137 with this case's charges, the mean error was +1.3, with a standard deviation of 2.0. For the 19 with this ion, the mean error was +2.4, with a standard deviation of 4.2. For the 17 with this ligand, the mean error was +0.6, with a standard deviation of 1.3.", "scatter": "Independent searches of one solute's outer waters scatter by about 6 kJ/mol, which here is a standard deviation of about 1.5 in the value.", "log₁₀ K of binding": {"ωB97M-V": 4.0, "PBE0-D3(BJ)": 4.1, "r²SCAN-D4": 4.2}, "agreement": "The 3 methods agree in sign, and span 0.2, or 5% of ωB97M-V's value. They share the structures and the model of the water, whose errors aren't in that spread."}, {"model": "with no outer waters", "equation": "[Fe(C₂H₃O₂)(H₂O)₅]²⁺ + C₂H₃O₂⁻ ⇌ [Fe(C₂H₃O₂)₂(H₂O)₄]⁺ + H₂O", "known_error": "Against 553 binding constants that were measured, or follow from measured constants, ωB97M-V's values with no outer waters were 9.3 powers of ten off on average (185% of their mean size), with a mean error of +9.3. The other methods' average misses were: PBE0-D3(BJ) 10.0, r²SCAN-D4 10.1, LC-ωPBE-D3(BJ) 10.4, CCSD(T) 9.1 (on 188). Between like-charged cases that differ only in the ion or the ligand, the 2741 changes were off by 121% of their measured mean size, and 93% of the 1754 of a power of ten or more had the right sign. Within one oxidation state, the 2708 changes were off by 120% of their measured mean size, and 93% of the 1736 of a power of ten or more had the right sign. The check of ωB97M-V, whose marks were 2 powers of ten, 50% and 85%, was missed. For the 270 with a ligand that we class, like this one, as binding by one donor, the mean error was +6.9, with a standard deviation of 5.1. For the 137 with this case's charges, the mean error was +7.7, with a standard deviation of 4.2. For the 19 with this ion, the mean error was +18.2, with a standard deviation of 9.7. For the 17 with this ligand, the mean error was +5.8, with a standard deviation of 2.4.", "log₁₀ K of binding": {"ωB97M-V": 11.5, "PBE0-D3(BJ)": 12.1, "r²SCAN-D4": 12.6, "LC-ωPBE-D3(BJ)": 11.5}, "agreement": "The 4 methods agree in sign, and span 1.1, or 10% of ωB97M-V's value. They share the structures and the model of the water, whose errors aren't in that spread.", "in_another_continuum": {"ωB97M-V in C-PCM": 19.2}}], "free_energy's_parts_kJ_per_mol": {"ωB97M-V energy in a vacuum": -995.0, "ωB97M-V SMD solvation": 904.4, "B3LYP-D4 nuclear motion, with spin and symmetry": 24.8, "total with no outer waters": -65.7, "ωB97M-V change to the model with outer waters": 42.6, "total with 12 outer waters": -23.0}, "species": [{"species": "[Fe(C₂H₃O₂)(H₂O)₅]²⁺", "spin": "sextet", "spins_tried": ["sextet"], "ωB97M-V_⟨S²⟩": 8.755, "coordination_number": 6, "shape": "octahedral", "opposite_each_other": ["H₂O and H₂O", "H₂O and H₂O", "H₂O and carboxyl O of C₂H₃O₂"], "bonds_to_the_centre": [{"donor": "carboxyl O of C₂H₃O₂", "B3LYP-D4_lengths_Å": [1.904], "ωB97M-V_bond_orders": [0.47]}, {"donor": "H₂O", "B3LYP-D4_lengths_Å": [2.038, 2.058, 2.073, 2.086, 2.099], "ωB97M-V_bond_orders": [0.28, 0.23, 0.23, 0.23, 0.21]}], "ωB97M-V_charges_e": {"Fe": 1.97, "C₂H₃O₂": -0.58, "H₂O, on average": 0.12}, "ωB97M-V_spin_on_the_centre": 4.37, "most_positive_proton": {"on": "O", "ωB97M-V_charge_e": 0.455, "B3LYP-D4_bond_length_Å": 0.973}, "ωB97M-V_levels_eV": {"highest filled": -10.932, "lowest empty": -2.069}, "ωB97M-V_dipole_D": 16.63, "ωB97M-V_SMD_solvation_energy_kJ_per_mol": -954.7, "B3LYP-D4_zero_point_energy_kJ_per_mol": 456.9, "symmetry_number": 4, "searched": {"relaxations by the learned potential": 704, "constitutions ranked by DFT": 64, "forms that DFT began to relax": 18}, "other_forms": [{"form": "[Fe(C₂H₄O₂)(OH)(H₂O)₄]²⁺", "spin": "sextet", "shape": "octahedral", "donors": {"carboxyl O of C₂H₄O₂": 1, "H₂O": 4, "OH": 1}, "the_ligands'_movable_protons_are_on": {"carboxyl O": 1}, "free_energy_above_it_with_no_outer_waters_kJ_per_mol": {"ωB97M-V": 0.2, "PBE0-D3(BJ)": 1.0, "r²SCAN-D4": 1.2, "LC-ωPBE-D3(BJ)": -0.7}}, {"form": "[Fe(C₂H₃O₂)(H₂O)₄]²⁺", "spin": "sextet", "shape": "octahedral", "donors": {"carboxyl O of C₂H₃O₂": 2, "H₂O": 4}, "free_energy_above_it_with_no_outer_waters_kJ_per_mol": {"ωB97M-V": 9.3, "PBE0-D3(BJ)": 12.0, "r²SCAN-D4": 14.5, "LC-ωPBE-D3(BJ)": 6.8}}], "forms_compared_with_outer_waters": {"about": "Each is from its own search, and as DFT left it. Their free energies are by ωB97M-V and the learned potential's vibrations, and are unsure by about 10 kJ/mol. ", "forms": [{"form": "[Fe(C₂H₃O₂)(H₂O)₅]²⁺", "spin": "sextet", "shape": "octahedral", "donors": {"carboxyl O of C₂H₃O₂": 1, "H₂O": 5}, "free_energy_kJ_per_mol": 0}, {"form": "[Fe(C₂H₄O₂)(OH)(H₂O)₄]²⁺", "spin": "sextet", "shape": "octahedral", "donors": {"carboxyl O of C₂H₄O₂": 1, "H₂O": 4, "OH": 1}, "the_ligands'_movable_protons_are_on": {"carboxyl O": 1}, "free_energy_kJ_per_mol": 7}]}, "its_clusters_with_outer_waters": [{"hydrogen_bonds_given_to_the_outer_waters": 9, "hydrogen_bonds_taken_from_them": 3, "ωB97M-V_charge_on_them_e": 0.71, "B3LYP-D4_bonds_to_the_centre_Å": {"carboxyl O of C₂H₃O₂": [1.963], "H₂O": [2.018, 2.03, 2.058, 2.096, 2.105]}, "ωB97M-V_chemical_potential_less_that_with_no_outer_waters_kJ_per_mol": -53.0}]}, {"species": "C₂H₃O₂⁻", "spin": "singlet", "ωB97M-V_most_negative_donor's_charge_e": -0.8, "ωB97M-V_levels_eV": {"highest filled": -9.431, "lowest empty": 1.207}, "ωB97M-V_dipole_D": 5.56, "ωB97M-V_SMD_solvation_energy_kJ_per_mol": -301.2, "B3LYP-D4_zero_point_energy_kJ_per_mol": 126.5, "symmetry_number": 1, "searched": {"relaxations by the learned potential": 132, "constitutions ranked by DFT": 1, "forms that DFT began to relax": 1}, "its_clusters_with_outer_waters": [{"hydrogen_bonds_given_to_the_outer_waters": 0, "hydrogen_bonds_taken_from_them": 5, "ωB97M-V_charge_on_them_e": -0.38, "ωB97M-V_chemical_potential_less_that_with_no_outer_waters_kJ_per_mol": -10.3}, {"hydrogen_bonds_given_to_the_outer_waters": 0, "hydrogen_bonds_taken_from_them": 6, "ωB97M-V_charge_on_them_e": -0.39, "ωB97M-V_chemical_potential_less_that_with_no_outer_waters_kJ_per_mol": -15.6}, {"hydrogen_bonds_given_to_the_outer_waters": 0, "hydrogen_bonds_taken_from_them": 5, "ωB97M-V_charge_on_them_e": -0.39, "ωB97M-V_chemical_potential_less_that_with_no_outer_waters_kJ_per_mol": -14.6}]}, {"species": "[Fe(C₂H₃O₂)₂(H₂O)₄]⁺", "spin": "sextet", "spins_tried": ["sextet"], "ωB97M-V_⟨S²⟩": 8.755, "coordination_number": 6, "shape": "octahedral", "opposite_each_other": ["H₂O and H₂O", "H₂O and H₂O", "carboxyl O of C₂H₃O₂ and carboxyl O of C₂H₃O₂"], "bonds_to_the_centre": [{"donor": "carboxyl O of C₂H₃O₂", "B3LYP-D4_lengths_Å": [1.949, 1.95], "ωB97M-V_bond_orders": [0.36, 0.36]}, {"donor": "H₂O", "B3LYP-D4_lengths_Å": [2.071, 2.077, 2.101, 2.109], "ωB97M-V_bond_orders": [0.25, 0.25, 0.21, 0.2]}], "ωB97M-V_charges_e": {"Fe": 1.95, "C₂H₃O₂, on average": -0.64, "H₂O, on average": 0.08}, "ωB97M-V_spin_on_the_centre": 4.36, "most_positive_proton": {"on": "O", "ωB97M-V_charge_e": 0.447, "B3LYP-D4_bond_length_Å": 0.973}, "ωB97M-V_levels_eV": {"highest filled": -10.693, "lowest empty": -1.7}, "ωB97M-V_dipole_D": 10.89, "ωB97M-V_SMD_solvation_energy_kJ_per_mol": -320.6, "B3LYP-D4_zero_point_energy_kJ_per_mol": 525.7, "symmetry_number": 8, "searched": {"relaxations by the learned potential": 880, "constitutions ranked by DFT": 99, "forms that DFT began to relax": 18}, "other_forms": [{"form": "[Fe(C₂H₃O₂)₂(H₂O)₃]⁺", "spin": "sextet", "shape": "pentagonal bipyramidal", "donors": {"carboxyl O of C₂H₃O₂": 4, "H₂O": 3}, "free_energy_above_it_with_no_outer_waters_kJ_per_mol": {"ωB97M-V": -7.2, "PBE0-D3(BJ)": 7.0, "r²SCAN-D4": -3.2, "LC-ωPBE-D3(BJ)": -1.2}}, {"form": "[Fe(C₂H₃O₂)₂(H₂O)₃]⁺", "spin": "sextet", "shape": "octahedral", "donors": {"carboxyl O of C₂H₃O₂": 3, "H₂O": 3}, "free_energy_above_it_with_no_outer_waters_kJ_per_mol": {"ωB97M-V": 1.7, "PBE0-D3(BJ)": 4.2, "r²SCAN-D4": 4.1, "LC-ωPBE-D3(BJ)": -0.7}}], "B3LYP-D4_harmonic_wavenumbers_cm⁻¹": "18i 29 33 39 51 67 81 92 102 110 115 135 168 176 178 186 189 193 236 279 286 330 351 360 366 418 425 432 450 531 531 607 607 628 640 649 652 672 689 926 929 1006 1013 1021 1025 1045 1046 1317 1331 1385 1400 1405 1407 1420 1421 1553 1557 1568 1571 1614 1618 2952 2961 3047 3047 3128 3128 3171 3171 3725 3728 3772 3774 3804 3804", "B3LYP-D4_atoms_Å": "Fe 0.000 0.000 0.000; O 1.754 0.735 -0.427; C 2.955 0.251 -0.532; C 4.017 1.230 -0.947; O 3.217 -0.945 -0.303; H 3.735 1.684 -1.910; H 4.067 2.042 -0.204; H 4.995 0.740 -1.033; O -2.040 -0.621 2.591; C -2.450 -0.951 1.462; C -3.775 -1.633 1.268; O -1.769 -0.726 0.379; H -3.615 -2.595 0.757; H -4.404 -1.014 0.608; H -4.283 -1.794 2.226; O 0.885 -1.845 0.359; O -0.852 1.885 -0.371; O -0.283 -0.544 -2.018; O 0.207 0.520 1.995; H 0.542 -2.580 -0.177; H 1.855 -1.708 0.109; H -0.328 2.494 -0.919; H -1.752 1.889 -0.739; H -1.205 -0.570 -2.326; H 0.209 -0.018 -2.671; H 0.998 0.170 2.438; H -0.602 0.109 2.440", "forms_compared_with_outer_waters": {"about": "Each is from its own search, and as DFT left it. Their free energies are by ωB97M-V and the learned potential's vibrations, and are unsure by about 10 kJ/mol. ", "forms": [{"form": "[Fe(C₂H₃O₂)₂(H₂O)₄]⁺", "spin": "sextet", "shape": "octahedral", "donors": {"carboxyl O of C₂H₃O₂": 2, "H₂O": 4}, "free_energy_kJ_per_mol": 0}, {"form": "[Fe(C₂H₃O₂)₂(H₂O)₃]⁺", "spin": "sextet", "shape": "pentagonal bipyramidal", "donors": {"carboxyl O of C₂H₃O₂": 4, "H₂O": 3}, "free_energy_kJ_per_mol": 4}]}, "its_clusters_with_outer_waters": [{"hydrogen_bonds_given_to_the_outer_waters": 6, "hydrogen_bonds_taken_from_them": 5, "ωB97M-V_charge_on_them_e": 0.34, "B3LYP-D4_bonds_to_the_centre_Å": {"carboxyl O of C₂H₃O₂": [1.982, 1.999], "H₂O": [2.047, 2.051, 2.081, 2.108]}, "ωB97M-V_chemical_potential_less_that_with_no_outer_waters_kJ_per_mol": -32.9}], "the_first_cluster's_B3LYP-D4_atoms_Å": "Fe 0.000 0.000 0.000; O 1.857 0.613 -0.322; C 2.844 0.058 -0.964; C 4.006 0.963 -1.274; O 2.843 -1.142 -1.287; H 3.642 1.889 -1.741; H 4.496 1.242 -0.328; H 4.730 0.463 -1.927; O -2.331 -0.062 2.416; C -2.687 -0.485 1.295; C -4.129 -0.776 0.988; O -1.852 -0.677 0.327; H -4.217 -1.737 0.462; H -4.494 0.008 0.304; H -4.738 -0.775 1.899; O 0.748 -1.969 0.078; O -0.666 1.931 -0.123; O -0.349 -0.289 -2.001; O 0.258 0.226 2.053; H 0.078 -2.598 -0.308; H 1.545 -1.918 -0.522; H -0.160 2.498 -0.787; H -1.631 2.041 -0.400; H -1.305 -0.143 -2.264; H 0.209 0.282 -2.610; H 0.799 -0.518 2.439; H -0.671 0.132 2.410; O -2.902 0.147 -2.587; H -3.064 0.387 -3.512; H -3.080 0.969 -2.068; O -2.981 2.599 3.077; H -2.098 2.966 2.862; H -2.855 1.634 2.961; O 0.423 3.433 -1.973; H -0.358 3.978 -2.214; H 1.138 4.039 -1.649; O 1.120 1.311 -3.507; H 0.899 2.163 -3.053; H 0.802 1.410 -4.417; O -4.715 2.997 1.007; H -4.103 2.921 1.785; H -5.028 3.914 1.017; O 2.435 2.981 1.121; H 2.227 2.156 0.632; H 1.613 3.183 1.609; O 2.528 4.772 -0.928; H 2.548 4.184 -0.129; H 2.372 5.665 -0.586; O -3.069 2.394 -1.046; H -3.717 2.649 -0.337; H -2.856 3.210 -1.550; O 1.730 -1.918 2.695; H 1.445 -2.251 1.818; H 1.350 -2.534 3.341; O -2.067 4.587 -2.470; H -2.238 5.459 -2.080; H -2.338 4.673 -3.398; O -1.448 -3.266 -0.752; H -1.547 -3.352 -1.713; H -1.898 -2.427 -0.526; O -0.267 3.173 2.321; H -0.458 2.761 1.447; H 0.016 2.416 2.859"}], "run_times": ["a search by a learned potential (OrbMol-v2, with a cheap continuum), with single points by B3LYP-D4 in C-PCM water in PySCF, 3 runs (3 to 26 atoms): 18 to 527 s each on 8 vCPUs (AMD EPYC, Intel Xeon).", "relaxation of the likeliest forms by B3LYP-D4 in C-PCM water, in PySCF, 4 runs (24 to 27 atoms): 284 to 1,503 s each on 16 vCPUs (AMD EPYC).", "a search by a learned potential (OrbMol-v2, with a cheap continuum), with single points and forces by B3LYP-D4 in C-PCM water in PySCF, 2 runs (26 atoms): 841 to 1,158 s each on 8 vCPUs (AMD EPYC).", "a search by a learned potential (OrbMol-v2, with a cheap continuum and a closed-shell stand-in for the centre), with single points and forces by B3LYP-D4 in C-PCM water in PySCF (23 atoms): 731 s on 8 vCPUs (AMD EPYC).", "relaxation of the likeliest forms by B3LYP-D4 in C-PCM water, in PySCF (23 atoms): 1,650 s on 8 vCPUs (AMD EPYC).", "relaxation of the likeliest forms by B3LYP-D4 in C-PCM water, in PySCF, 2 runs (3 to 7 atoms): 17 to 29 s each on 4 vCPUs (AMD EPYC).", "vibrations by B3LYP-D4 in C-PCM water, in PySCF, 2 runs (3 to 7 atoms): 5 to 31 s each on 4 vCPUs (AMD EPYC).", "def2-TZVPD single points in PySCF, in four functionals in SMD water, and in ωB97M-V also in C-PCM and a vacuum, 11 runs (3 to 26 atoms): 11 to 1,875 s each on 4 vCPUs (AMD EPYC, Intel Xeon).", "vibrations by B3LYP-D4 in C-PCM water, in PySCF, 7 runs (20 to 27 atoms): 527 to 1,271 s each on 16 vCPUs (AMD EPYC, Intel Xeon).", "a search of outer waters by a learned potential (OrbMol-v2, with a cheap continuum), 7 runs (43 to 63 atoms): 577 to 1,540 s each on 32 vCPUs (AMD EPYC, Intel Xeon).", "relaxation with outer waters by B3LYP-D4 in C-PCM water, in PySCF, 4 runs (59 to 63 atoms): 1,008 to 1,517 s each on 32 vCPUs (AMD EPYC, Intel Xeon).", "def2-TZVPD single points in PySCF, in three functionals in SMD water, 4 runs (59 to 63 atoms): 1,329 to 2,416 s each on 32 vCPUs (AMD EPYC).", "vibrations with outer waters by B3LYP-D4 in C-PCM water, in PySCF, 12 runs (43 to 63 atoms): 1,061 to 5,284 s each on 32 vCPUs (AMD EPYC, Intel Xeon).", "relaxation with outer waters by B3LYP-D4 in C-PCM water, in PySCF, 3 runs (43 atoms): 378 to 845 s each on 16 vCPUs (AMD EPYC).", "def2-TZVPD single points in PySCF, in three functionals in SMD water, 3 runs (43 atoms): 897 to 1,159 s each on 8 vCPUs (AMD EPYC).", "a search by a learned potential (OrbMol-v2, with a cheap continuum), with single points by B3LYP-D4 in C-PCM water in PySCF (27 atoms): 606 s on 16 vCPUs (AMD EPYC).", "a search by a learned potential (OrbMol-v2, with a cheap continuum), with single points and forces by B3LYP-D4 in C-PCM water in PySCF, 2 runs (27 to 30 atoms): 608 to 754 s each on 16 vCPUs (AMD EPYC).", "a search by a learned potential (OrbMol-v2, with a cheap continuum and a closed-shell stand-in for the centre), with single points and forces by B3LYP-D4 in C-PCM water in PySCF (27 atoms): 665 s on 16 vCPUs (AMD EPYC).", "def2-TZVPD single points in PySCF, in four functionals in SMD water, and in ωB97M-V also in C-PCM and a vacuum, 2 runs (27 atoms): 788 to 935 s each on 8 vCPUs (AMD EPYC)."]}